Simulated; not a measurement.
{"formula": "La2NiSiN", "space_group": "P2_1/m", "property": "relaxed structure and formation energy", "method": {"name": "r²SCAN", "program": "dft", "known_error": "On compounds other than oxides and halides in our tests, it missed measured formation enthalpies by 0.06 eV per atom and volumes by 1.6% on average. Its competing phases and elements may have used any of our builds. Put on one zero, their energies agreed within 0.13 meV per atom in nine of ten, but about one magnetic run in fifty ended in another state."}, "notes": ["A learned potential took the relaxation's first steps, and DFT finished it. No distortion of lower symmetry was looked for, except any that an order of spins or orbitals brings, so the crystal may be unstable against one.", "The hull is built from a list of measured and predicted phases of these elements, in the same method. Most of those were relaxed by a learned potential and then loosely by DFT, which in a few left the potential's cell as it was.", "In our tests the cohesive energies of 22 transition metals missed by 0.4 eV per atom on average, and a compound carries its elements' errors in proportion.", "The states at the Fermi level are averaged over about 0.1 eV.", "A label such as La1 counts that element's sites, in the structure's order.", "Our list of phases has no other structure of this formula, so none was compared.", "This is the lowest state found from eight collinear starts."], "values": {"formation_energy_eV_per_atom": -0.977, "energy_above_hull_meV_per_atom": 92, "cohesive_energy_eV_per_atom": 5.37, "band_gap_eV": 0.0, "states_at_fermi_level_per_eV_per_atom": 0.52, "unenhanced_sommerfeld_coefficient_mJ_per_K2_per_mol_of_atoms": 1.22, "density_g_per_cm3": 6.1, "volume_Å3_per_atom": 20.6, "magnetic_order": "none", "dimensions_of_bonding": 3, "is_polar": false, "nearest_neighbours_Å": {"Ni–N": 1.89, "Ni–Si": 2.32, "La–N": 2.41}, "neighbours": {"La1": "2 N at 2.66 Å (94° apart), 3 Ni (2 at 3.07 and 1 at 3.18 Å), 4 Si (2 at 3.18, 1 at 3.32 and 1 at 3.36 Å) and 5 La (1 at 3.63, 2 at 3.89 and 2 at 3.91 Å)", "La2": "3 N (1 at 2.41 and 2 at 2.69 Å), 3 Ni (1 at 3.10 and 2 at 3.12 Å), 3 Si (2 at 3.23 and 1 at 3.43 Å) and 9 La at 3.63 to 4.02 Å", "Ni": "1 N at 1.89 Å, 2 Si at 2.32 Å and 6 La at 3.07 to 3.18 Å", "Si": "2 Ni at 2.32 Å (114° apart) and 7 La at 3.18 to 3.43 Å", "N": "1 Ni at 1.89 Å and 5 La (1 at 2.41, 2 at 2.66 and 2 at 2.69 Å) [NNiLa₅ octahedron, uneven bonds, angles 83 to 101°]"}, "shortest_distances_of_other_pairs_Å": {"Ni–Ni": 3.89, "Si–Si": 3.89}, "lowest_mixture_of_other_formulas": [{"formula": "LaNiSi", "space_group": "P2_13", "share_of_atoms": 0.6, "formation_energy_eV_per_atom": -0.76, "structure_is_from": "Alexandria"}, {"formula": "LaN", "space_group": "I4mm", "share_of_atoms": 0.4, "formation_energy_eV_per_atom": -1.531, "structure_is_from": "our own calculations"}], "energy_above_that_mixture_meV_per_atom": 92}, "structure": {"cell": {"a": 6.547, "b": 3.891, "c": 8.52, "beta": 108.33}, "sites": [["La", "2e", 0.2095, 0.25, 0.3867], ["La", "2e", 0.2201, 0.25, 0.9635], ["Ni", "2e", 0.5313, 0.25, 0.7549], ["Si", "2e", 0.6721, 0.25, 0.3031], ["N", "2e", 0.8354, 0.25, 0.8351]], "relaxed_in": "r²SCAN", "before_relaxation": {"source": "a calculated one from the Alexandria database", "space_group": "P2_1/m", "cell": {"a": 6.555, "b": 3.89, "c": 8.496, "beta": 108.19}, "sites": [["La", "2e", 0.2088, 0.25, 0.3864], ["La", "2e", 0.2201, 0.25, 0.9632], ["Ni", "2e", 0.5318, 0.25, 0.7547], ["Si", "2e", 0.6753, 0.25, 0.3041], ["N", "2e", 0.838, 0.25, 0.8344]]}}, "notes_on_the_results": {"notes": ["Through its 2 N, La1 shares an edge with 1 La, and corners with 6 La (La–N–La 94 to 167°). Through its 3 N, La2 shares edges with 3 La, and corners with 6 La (La–N–La 93 to 167°). That count leaves out Ni and Si.", "The formation energy is relative to double hcp La, ferromagnetic fcc Ni, diamond Si and N₂ molecules.", "The LaN in the mixture lies 12 meV per atom below a measured form, which is in space group Fm-3m (COD 1537959)."]}, "run_times": {"relaxation_and_ground_state": ["The learned potential PET-OMat, first guess at the structure, which DFT may not use (10 atoms): 9 s on 4 vCPUs (AMD EPYC).", "r²SCAN single point, 3 runs (10 atoms): from 23 s (160 k-points, light settings) to 36 s (50 k-points, spin-polarised) on 4 vCPUs (Intel Xeon), summing to 86 s.", "r²SCAN single point, 13 runs: from 13 s (10 atoms, 144 k-points, spin-polarised, light settings) to 99 s (10 atoms, 432 k-points, spin-polarised) on 16 vCPUs, summing to 8.2 min.", "r²SCAN relaxation, 2 runs (10 atoms, 200 k-points, spin-polarised, 6 steps): 42 to 63 s each on 16 vCPUs (Intel Xeon).", "r²SCAN single point with band energies (10 atoms, 200 k-points, bands at 306 k-points): 22 s on 16 vCPUs (Intel Xeon).", "Together these used 2.9 vCPU-hours."]}}